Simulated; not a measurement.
{"title": "Re dissolved in W₂C", "series": ["Guests in W₂C, between the sites", "Guests in W₂C, on the W site", "Re in conducting carbides, between the sites", "Re in conducting carbides, on a metal's site"], "method": "Plane-wave PAW DFT in our DFT code, in a neutral periodic cell of the ideal crystal, of fixed size, at 0 K, with no zero-point energy or spin–orbit coupling. The learned potential PET-OMat-S 1.0 proposed starting structures, and gives none of the values. r²SCAN relaxed them with quicker settings: a 2×2×2 k-mesh, a smearing of 0.2 eV, coarser grids, larger cores for a host's late metals, and plane waves that fade out around 390 eV. r²SCAN's energies are single points at those structures, on a 6×6×6 mesh (interpolated from a coarser one) with that cutoff at 450 eV and a search for lower electronic and magnetic states, and are extrapolated from a smearing of 0.1 eV to none. PBEsol, RPBE and optB86b-vdW gave single points on the coarse mesh, with spin only where r²SCAN has moments and with those structures stretched to each one's own lattice, and take r²SCAN's correction for the mesh.", "definitions": "A solution energy is that of putting one guest atom in the crystal, and is positive where that costs energy. The guest comes from hexagonal close-packed Re. A removed host atom goes to a reservoir at either of two limits. Each is where the host meets that pure element (body-centred cubic W; diamond) or, if that comes first, where the other element's vacancies cost nothing. Each method has its own limits, which are named as in r²SCAN. These are outer bounds, which ignore antisites, the host's other compounds and any that the guest would form. A relaxation volume is by how much the defect would swell the crystal at a fixed shape (which the bulk modulus also assumes), from the cell's pressure. The strain energy is roughly what that swelling would take off the solution energy, and hasn't been taken off. A route's highest saddle includes the making of any vacancy, and so is its activation energy in equilibrium, along its easiest direction. Routes and sites that aren't listed aren't compared, and may be lower.", "known_errors": "These solution energies haven't been checked against measurements. Interstitials' barriers in compounds haven't been checked against measurements. In compounds, activation energies were on average 51% off the measured ones, and 9 of 10 were too high. That misses our mark for the values. In tests, a final mesh 1.6 times as dense moved 9 solution energies by 0.03 eV on average (0.9% of their size, and 0.06 eV at most). Cells of twice the size moved 15 solution energies by 0.05 eV on average (1.4% of their size, and 0.19 eV at most). VASP in our DFT code's place moved 9 solution energies by 0.01 eV on average (0.3% of their size, and 0.03 eV at most).", "host": {"name": "W₂C", "structure": "ε-Fe₂N type, a hexagonal metal with half its octahedral holes filled", "space_group": "P-31m (162)", "r²SCAN lattice constants, Å": [5.226, 5.226, 4.745], "r²SCAN bulk modulus, GPa": 352, "supercell": "108 sites, at least 11.48 Å from their images", "formation energy, eV per atom": {"r²SCAN": -0.03, "PBEsol": -0.08, "RPBE": -0.05, "optB86b-vdW": -0.07}, "r²SCAN mean Bader charges, e": {"W": 0.89, "C": -1.78}, "r²SCAN chemical potentials, in eV from the pure elements'": {"W-rich": {"W": 0.0, "C": -0.08}, "C-rich": {"W": -0.04, "C": 0.0}}}, "sites": {"on the W site": {"solution energy, eV": {"against pure W": {"r²SCAN": 0.48, "PBEsol": 0.53, "RPBE": 0.5, "optB86b-vdW": 0.53}, "W-rich": {"r²SCAN": 0.48, "PBEsol": 0.51, "RPBE": 0.47, "optB86b-vdW": 0.51}, "C-rich": {"r²SCAN": 0.44, "PBEsol": 0.41, "RPBE": 0.42, "optB86b-vdW": 0.43}}, "agreement": "r²SCAN, PBEsol, RPBE and optB86b-vdW put its value against pure W from 0.48 to 0.53 eV, a spread of 10% of r²SCAN's value.", "in r²SCAN": {"guest's nearest atoms' distances, Å": {"C": [2.06, 2.11, 2.11]}, "guest's Bader charge, e": 0.36, "guest's Bader volume, Å³": 15.4, "guest's moment, μB": 0.0, "relaxation volume, Å³": -0.8, "those distances in the perfect crystal, Å": {"C": [2.1, 2.12, 2.12]}, "guest's distance from the site, Å": 0.07, "largest move of a host atom, Å": 0.03, "strain energy of the fixed cell, eV": 0.0, "atoms around the guest (x y z from it, Å)": "C -0.83 -1.44 1.22; C -0.84 1.56 -1.16; C 1.77 0.05 -1.16; W -1.70 0.06 2.38; W 0.90 -1.44 2.38; W 0.92 -1.45 -2.37; W -1.72 0.07 -2.37; W -2.55 -1.44 0.03; W 0.03 -2.93 0.03; W 0.92 1.59 -2.34; W -2.56 1.56 0.04; W 2.63 -1.44 0.04; W 0.92 1.58 2.39; W 0.03 3.08 0.03; W 2.65 1.56 0.03"}}, "added, as an interstitial": {"solution energy, eV": {"r²SCAN": 6.19, "PBEsol": 6.19, "RPBE": 6.13, "optB86b-vdW": 5.99}, "agreement": "r²SCAN, PBEsol, RPBE and optB86b-vdW put it from 5.99 to 6.19 eV, a spread of 3% of r²SCAN's value.", "in r²SCAN": {"form": "The guest lies off the sites, 1.63 Å from the nearest. Empty or shared site: W (1.6 Å from the guest). An atom of W (2.4 Å from the guest) lies off the sites, 2.22 Å from an atom of C.", "guest's nearest atoms' distances, Å": {"C": [2.14, 2.27, 2.38, 2.38], "W": [2.38, 2.45, 2.45, 2.67, 2.67, 2.73]}, "guest's Bader charge, e": 0.17, "guest's Bader volume, Å³": 13.6, "guest's moment, μB": 0.0, "relaxation volume, Å³": 16.1, "atoms around the guest (x y z from it, Å)": "C 0.25 0.44 -2.08; C 0.27 0.47 2.21; C -2.21 -0.89 0.01; C 0.33 -2.36 0.01; W -0.86 -1.48 -1.66; W -1.80 0.75 1.48; W 1.55 -1.19 1.48; W -0.67 2.25 -1.28; W 2.28 0.55 -1.28; W 1.22 2.11 1.23; W -1.40 -2.42 1.17; C 3.02 -0.99 0.00; C -2.36 2.12 0.00; W 2.06 -2.45 -1.16; W -3.15 0.56 -1.16", "strain energy of the fixed cell, eV": 0.21}}}, "compared": {"W-rich": {"lowest of these sites": {"r²SCAN": "W site", "PBEsol": "W site", "RPBE": "W site", "optB86b-vdW": "W site"}, "each route's highest saddle over the guest on its lowest site, eV": {"as an interstitial": {"r²SCAN": 6.25, "PBEsol": 6.29, "RPBE": 6.15, "optB86b-vdW": 6.01}, "by W vacancies": {"r²SCAN": 3.92, "PBEsol": 4.42, "RPBE": 3.88, "optB86b-vdW": 4.16}}, "lowest of these routes": {"r²SCAN": "by W vacancies", "PBEsol": "by W vacancies", "RPBE": "by W vacancies", "optB86b-vdW": "by W vacancies"}}, "C-rich": {"lowest of these sites": {"r²SCAN": "W site", "PBEsol": "W site", "RPBE": "W site", "optB86b-vdW": "W site"}, "each route's highest saddle over the guest on its lowest site, eV": {"as an interstitial": {"r²SCAN": 6.29, "PBEsol": 6.39, "RPBE": 6.2, "optB86b-vdW": 6.09}, "by W vacancies": {"r²SCAN": 3.88, "PBEsol": 4.32, "RPBE": 3.82, "optB86b-vdW": 4.08}}, "lowest of these routes": {"r²SCAN": "by W vacancies", "PBEsol": "by W vacancies", "RPBE": "by W vacancies", "optB86b-vdW": "by W vacancies"}}}, "run_times": ["r²SCAN relaxation of the perfect supercell, in our DFT code (108 atoms): 67 s on 16 vCPUs (AMD EPYC).", "r²SCAN single points at the full cutoff, on the fine mesh with a search for lower electronic states, and on the coarse mesh, in our DFT code (108 atoms): 324 s on 32 vCPUs (AMD EPYC).", "single points in PBEsol, RPBE, optB86b-vdW, in our DFT code (108 atoms): 104 s on 8 vCPUs (AMD EPYC).", "relaxations of a reference crystal or molecule in each functional, in our DFT code, 8 runs (1 to 9 atoms): 5 to 50 s each on 8 vCPUs (AMD EPYC).", "a search for single sites' forms with the learned potential PET-OMat-S 1.0, which only proposes structures (108 atoms): 58 s on 4 vCPUs (AMD EPYC).", "r²SCAN relaxations of one site, in our DFT code (108 atoms): 193 s on 8 vCPUs (AMD EPYC 9755).", "r²SCAN single points at the full cutoff, on the fine mesh with a search for lower electronic states, and on the coarse mesh, in our DFT code, 8 runs (108 to 109 atoms): 31 to 39 s each on one H100.", "single points in PBEsol, RPBE, optB86b-vdW, in our DFT code, 2 runs (108 to 109 atoms): 10 to 58 s each on one H100.", "a search for forms and paths with the learned potential PET-OMat-S 1.0, which only proposes structures (109 atoms): 1,302 s on 8 vCPUs (AMD EPYC).", "a stretch of the search for the lowest path, which is many r²SCAN relaxations and elastic bands, in our DFT code (109 atoms): 500 s on one H100."]}